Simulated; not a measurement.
{"formula": "Sc3Cu3Bi4", "space_group": "I-43d", "property": "elastic stiffness", "method": {"name": "r²SCAN, from the stresses under strains of about 1% with the atoms relaxed, at 0 K", "program": "dft", "known_error": "In our tests of r²SCAN on semiconductors and insulators without moments, the bulk modulus was typically 6% from the measured one (167 crystals), and the shear modulus 4%, mostly too high (57). The strained cells have tetrahedra with Blöchl's correction."}, "notes": ["The constants are the independent ones, in Voigt's notation.", "The first three moduli are a polycrystal's, as Hill's means of Reuss's and Voigt's bounds, and they give the sound speeds and the Debye temperature. The hydrostatic bulk modulus is a single crystal's, in the limit of zero pressure. The minimum conductivity is Cahill's estimate of what vibrations alone would carry in the same solid fully disordered, at high temperature, and isn't the crystal's.", "An elastically stable crystal can still have unstable vibrations.", "The values leave out spin–orbit coupling.", "The remaining notes are on the crystal's structure and ground state.", "The ground state's band edges weren't searched for again with spin–orbit coupling, so its gap with that may be too wide. The ground state's two gaps alone don't show whether spin–orbit coupling has inverted the bands.", "With spin–orbit coupling a gap in r²SCAN is usually too narrow, unless the bands are inverted, so it needn't be nearer the real one than the gap without."], "caution": "The crystal's structure or ground state is in some doubt; see the notes after the results.", "values": {"bulk_modulus_GPa": 76.8, "shear_modulus_GPa": 38.7, "young_modulus_GPa": 99.4, "poisson_ratio": 0.28, "elastically_stable": true, "elastic_constants_GPa": {"C11": 135, "C12": 47.8, "C44": 35.9}, "density_g_per_cm3": 8.93, "hydrostatic_bulk_modulus_GPa": 76.8, "bulk_modulus_bounds_GPa": [76.8, 76.8], "shear_modulus_bounds_GPa": [38.5, 38.9], "universal_anisotropy_index": 0.05, "bulk_over_shear_modulus": 1.98, "young_moduli_along_x_y_z_GPa": [110, 110, 110], "linear_compressibilities_along_x_y_z_per_TPa": [4.34, 4.34, 4.34], "longitudinal_sound_speed_km_per_s": 3.79, "transverse_sound_speed_km_per_s": 2.08, "mean_sound_speed_km_per_s": 2.32, "debye_temperature_K": 248, "minimum_lattice_thermal_conductivity_W_per_m_K": 0.57}, "structure": {"cell": {"a": 9.523}, "sites": [["Sc", "12a", 0.375, 0, 0.25], ["Cu", "12b", 0.875, 0, 0.25], ["Bi", "16c", 0.082, 0.082, 0.082]], "relaxed_in": "r²SCAN", "starting_structure": "a calculated one from the Alexandria database"}, "ground_state": {"method": "r²SCAN", "program": "dft", "energy_above_hull_meV_per_atom": 132, "magnetic_order": "none"}, "notes_on_the_results": {"notes": ["The remaining notes are on the crystal's structure and ground state.", "In r²SCAN, a gap as narrow as this crystal's is often half the real one, or less."]}, "run_times": {"this_property": ["r²SCAN relaxation in a fixed cell for the elastic constants, 2 runs (20 atoms, 9×9×9 k-mesh, 4 steps): 62 to 70 s each on 16 vCPUs (AMD EPYC)."]}}